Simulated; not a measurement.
{"formula": "SrLaMnSnO6", "space_group": "P1", "property": "orbital make-up of the electronic states", "method": {"name": "r²SCAN+U (U = 1.7 eV on Mn), with Löwdin's projections of the states", "program": "our DFT code", "known_error": "In our tests on eleven compounds of Cr to Ni, VASP's U, which acts on other orbitals than our DFT code's, gave the d states 1 to 9 points more of the valence edge, in one made the lowest empty state another band's, and moved the d states' centre up by up to 0.4 eV and the anion's p down by up to 0.6 in the five where those were compared, while another choice of orbitals often changes a share by 10 to 60% of itself."}, "notes": ["Our DFT code projects the states on free atoms' orbitals, made orthogonal by Löwdin's method, and our own script averages over energy, so counts and shares are approximate.", "A shell's centre is the mean energy of the middle 80% of its filled states, over all its element's atoms, and its marks are the means around their 10% and 90% points. Its count includes its share of the bonds, so a formally empty shell has one too.", "What a shell has below the lowest energy that is counted, as in the 2s bands of N, O and F, is left out, so its count can be short.", "Energies are from the valence-band top, and states are counted down to −12 eV, or −17 for Sn 5s. A shell may have gaps between its marks, so its centre is a mean and needn't be a level. Weight in a distant band can pull a mark far out, and the centre too.", "The U lowers the filled states of the shell that it acts on and raises the empty ones, so these figures depend on its size.", "The shares of the highest filled and the lowest empty state are means over any states that are degenerate with them. Those within 0.3 eV can differ, since a flatter band nearby can outweigh that state.", "The rest of the states lies in shells that aren't named, such as most elements' outer s, or in no orbital, as between the atoms. Most metals' empty p shells aren't projected on, so their neighbours' counts and shares take in part of that weight.", "The empty d shell of Sr is projected on for the shares, and not for the counts.", "The d shells of Sr and La are wide enough to take in part of the neighbours' states, so their weight in the filled states can be too high.", "The f shell of La is empty in the free atom, so its count is mixed in from other states, and its weight in the filled states depends much on the projection.", "These states are calculated without spin–orbit coupling, which would split Sn 5p.", "The remaining notes are on the crystal's structure and ground state.", "In our tests on oxides, the gap in r²SCAN with a U missed measured ones by 0.5 eV on average, and was about as often too wide as too narrow.", "r²SCAN+U can choose the wrong magnetic order, or give one to a crystal that really has none.", "With a U, an order of the d orbitals can distort a crystal far more than it really does."], "caution": "The crystal's structure or ground state is in some doubt; see the notes after the results.", "structure": {"cell": {"a": 5.713, "b": 5.761, "c": 7.825, "alpha": 89.38, "beta": 89.6, "gamma": 86.27}, "sites": [["Sr", "1a", 0, 0, 0], ["Sr", "1a", 0.4937, 0.5571, 0.5018], ["La", "1a", 0.007, 0.0736, 0.5006], ["La", "1a", 0.5118, 0.4932, 0.0029], ["Mn", "1a", 0.0031, 0.5335, 0.2507], ["Mn", "1a", 0.5003, 0.0294, 0.752], ["Sn", "1a", 0.5024, 0.0269, 0.2519], ["Sn", "1a", 0.9996, 0.536, 0.7509], ["O", "1a", 0.0853, 0.547, 0.0091], ["O", "1a", 0.1976, 0.8096, 0.7095], ["O", "1a", 0.2226, 0.8342, 0.2926], ["O", "1a", 0.2753, 0.3218, 0.289], ["O", "1a", 0.284, 0.2998, 0.7089], ["O", "1a", 0.4324, 0.0579, 0.9928], ["O", "1a", 0.5854, 0.0141, 0.5105], ["O", "1a", 0.7011, 0.7521, 0.7968], ["O", "1a", 0.7178, 0.7298, 0.2085], ["O", "1a", 0.7686, 0.2383, 0.2153], ["O", "1a", 0.7869, 0.2708, 0.7899], ["O", "1a", 0.9311, 0.5114, 0.4916]], "relaxed_in": "r²SCAN+U (U = 1.7 eV on Mn)", "starting_structure": "a calculated one from the Alexandria database"}, "values": {"filled_shells": {"La 5d": {"electrons_per_atom": 1.2, "centre_eV": -3.64, "lower_mark_eV": -5.7, "upper_mark_eV": -2.1}, "La 4f": {"electrons_per_atom": 0.2, "centre_eV": -2.79, "lower_mark_eV": -5.0, "upper_mark_eV": -1.7}, "Mn 3d": {"electrons_per_atom": 4.9, "centre_eV": -3.99, "lower_mark_eV": -5.8, "upper_mark_eV": -1.3}, "Sn 5s": {"electrons_per_atom": 0.6, "centre_eV": -7.7, "lower_mark_eV": -8.1, "upper_mark_eV": -5.1}, "Sn 5p": {"electrons_per_atom": 0.9, "centre_eV": -5.04, "lower_mark_eV": -6.0, "upper_mark_eV": -2.8}, "O 2p": {"electrons_per_atom": 5.1, "centre_eV": -3.18, "lower_mark_eV": -5.7, "upper_mark_eV": -1.7}}, "shares_within_0.3_eV_of_the_valence_band_top_percent": {"O 2p": 57, "Mn 3d": 36, "Sn 5p": 1, "La 5d": 1, "the rest": 5}, "shares_within_0.3_eV_of_the_conduction_band_bottom_percent": {"Mn 3d": 50, "O 2p": 34, "Sn 5s": 5, "Sn 5p": 1, "La 5d": 1, "La 4f": 1, "the rest": 8}, "shares_of_the_highest_filled_state_percent": {"O 2p": 60, "Mn 3d": 34, "La 5d": 1, "the rest": 4}, "shares_of_the_lowest_empty_state_percent": {"Mn 3d": 48, "O 2p": 33, "Sn 5s": 8, "La 5d": 1, "La 4f": 1, "the rest": 9}, "other_spins_edge_below_the_valence_band_top_eV": 1.45, "other_spins_edge_above_the_conduction_band_bottom_eV": 1.59, "top_and_bottom_have_opposite_spins": false}, "ground_state": {"method": "r²SCAN+U", "program": "our DFT code", "energy_above_hull_meV_per_atom": 33, "magnetic_order": "ferromagnetic"}, "notes_on_the_results": {"notes": ["The remaining notes are on the crystal's structure and ground state.", "The crystal's relaxation began in space group Pc with 20 atoms in the primitive cell, and didn't keep that symmetry.", "The gap depends on the magnetic order: on the k-points of the final runs in r²SCAN+U, an order with opposed spins at +3.6 meV per Mn has a gap about 0.6 eV wider than the given order's.", "The electrons with a U may settle in several states, and this is the lowest that a search found in this cell."]}, "run_times": {"this_property": ["Our DFT code, r²SCAN+U single point with density of states, 2 runs (40 atoms, 4×4×4 k-mesh, 7×7×7 k-mesh for the density of states, spin-polarised): 15 to 17 min each on 16 vCPUs (AMD EPYC).", "Of these, the runs added for the analysis of the shells (methods run: r²SCAN+U) used 3.9 vCPU-hours.", "Of these, the runs added for the analysis of the band edges (methods run: r²SCAN+U) used 4.4 vCPU-hours.", "A calculation may also rest on runs that weren't added for it."]}}